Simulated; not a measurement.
{"formula": "BaNb5O8", "space_group": "P4/m", "property": "surface energy and work function", "of": {"face": "(1 0 0)", "termination": "half a plane of Ba, with O at 0.66 Å beneath it as cut"}, "method": {"name": "r²SCAN on a slab", "program": "dft", "known_error": "In our r²SCAN tests, work functions were 0.2 eV too low on average and up to 0.7 (37 faces of 16 crystals), and five elements' mean surface energies within 21% of measurement; compounds' are untested."}, "notes": ["The surface stress is rough: in our test on one face of a metal, it went from 0.8 to 1.9 N/m with the mesh and the thickness.", "The cut leaves half of one plane on each side, and a face that ends in a whole plane can have very different values.", "The cut breaks 22.0 Ba–O (2.90 to 2.94 Å) and 7.3 Nb–O (2.16 Å) bonds per nm², for the two new faces together.", "The slab is bare and stoichiometric. A learned potential (PET-OMat) chose its cut and starting positions, from which r²SCAN relaxed it. A reconstruction may have been missed, and no other thickness was tried."], "values": {"surface_energy_J_per_m2": 1.07, "work_function_eV": 2.21, "tensile_surface_stress_averaged_over_directions_N_per_m": 1.4, "outer_atoms_move_out_from_slab_middle_A": {"Ba": -0.34}}, "structure": {"cell": {"a": 6.623, "c": 4.118}, "sites": [["Ba", "1a", 0, 0, 0], ["Nb", "1c", 0.5, 0.5, 0], ["Nb", "4k", 0.2118, 0.4008, 0.5], ["O", "4j", 0.2043, 0.3865, 0], ["O", "4k", 0.0991, 0.6982, 0.5]], "relaxed_in": "r²SCAN", "starting_structure": "a calculated one from the Materials Project", "slab": {"atoms": 56, "thickness_A": 13.2, "surface_cell": {"a": 7.8, "b": 7.8, "gamma": 63.7}}}, "ground_state": {"method": "r²SCAN", "program": "dft", "energy_above_hull_meV_per_atom": 0, "magnetic_order": "none"}, "run_times": {"this_property": ["The learned potential PET-OMat, first guess at the structure, which DFT may not use (14 atoms): 8 s on 4 vCPUs (AMD EPYC).", "The learned potential PET-OMat, screening and relaxations of candidate slabs, 3 runs (at most 112 atoms): from 66 s (1 face) to 5.7 min (13 faces) on 16 vCPUs (AMD EPYC), summing to 8.1 min.", "r²SCAN relaxation in a fixed cell, 2 runs (cell with vacuum): 43 s (56 atoms, 25 k-points, 9 steps) and 47 s (42 atoms, 36 k-points, 10 steps) on 16 vCPUs (AMD EPYC).", "r²SCAN relaxation in a fixed cell (42 atoms, 36 k-points, cell with vacuum, 7 steps): 1.8 min on 4 vCPUs (Intel Xeon 6975P-C).", "r²SCAN single point, 6 runs: from 72 s (14 atoms, 1,296 k-points) to 6.5 min (28 atoms, 490 k-points) on 4 vCPUs, summing to 21 min.", "Together these used 4.1 vCPU-hours.", "These runs were for 3 cuts of its faces together."]}}